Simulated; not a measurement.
{"formula": "CsIn2NpCl6", "space_group": "R3", "property": "relaxed structure and formation energy", "method": {"name": "r²SCAN+U (U = 1 eV on Np)", "program": "dft", "known_error": "On 18 oxides and halides of Np and Pu in our tests, each left out of the fit of its elements' energies, it missed measured formation enthalpies by 0.04 eV per atom on average, but, partly against estimated enthalpies, it put some halides 0.05 to 0.27 too low."}, "notes": ["A learned potential took the relaxation's first steps, and DFT finished it. No distortion of lower symmetry was looked for, except any that an order of spins or orbitals brings, so the crystal may be unstable against one.", "The values with spin–orbit coupling rest on a further run, with no atom moved and the spins started along c. All the others leave it out.", "The hull is built from a list of measured and predicted phases of these elements, in the same method. Most of those were relaxed by a learned potential and then loosely by DFT, which in a few left the potential's cell as it was.", "The energies of the metals with a U, and of O₂, F₂ and Cl₂, each have a shift that is fitted to measured formation enthalpies.", "In our tests on halides, partly against estimated enthalpies, the method favoured trivalent Np too much, by up to 0.25 eV per atom, which bears on the energy above the hull.", "A label such as In1 counts that element's sites, in the structure's order.", "The formation energy is relative to bcc Cs, tetragonal In, Np's fitted energy and Cl₂'s fitted energy.", "Our list of phases has no other structure of this formula, so none was compared.", "The moments on neptunium are the spins alone, without the orbital moment, which opposes the spin and is usually as large or larger. The real moments on neptunium, and their order, may be quite different, or they may vanish.", "Neptunium has no stable isotope, so this crystal is radioactive.", "The formation energy isn't corrected for spin–orbit coupling.", "In our tests on NpO₂ and PuO₂, the gap in r²SCAN+U was 0.9 to 1.4 eV too narrow (against the measured gaps in McCleskey et al., J. Appl. Phys. 113, 013515, 2013).", "r²SCAN+U can choose the wrong magnetic order, or give one to a crystal that really has none."], "caution": "Some of these results are doubtful; see the notes after them.", "values": {"formation_energy_eV_per_atom": -1.785, "energy_above_hull_meV_per_atom": 63, "band_gap_eV": 2.82, "gap_is_direct": false, "least_direct_gap_eV": 2.83, "density_g_per_cm3": 3.66, "volume_Å3_per_atom": 36.86, "magnetic_order": "ferromagnetic", "kind_of_order_is_decided_in_this_method": false, "net_moment_μB_per_formula_unit": 4.0, "band_gap_with_spin_orbit_eV": 2.73, "dimensions_of_bonding": 3, "is_polar": true, "nearest_neighbours_Å": {"Np–Cl": 2.73, "In–Cl": 3.0, "Cs–Cl": 3.4}, "neighbours": {"Cs": "6 Cl (3 at 3.40 and 3 at 3.53 Å)", "In1": "6 Cl (3 at 3.16 and 3 at 3.24 Å)", "In2": "6 Cl (3 at 3.00 and 3 at 3.39 Å)", "Np": "6 Cl (3 at 2.73 and 3 at 2.81 Å) [NpCl₆ octahedron, angles 79 to 102°]", "Cl1": "1 Np at 2.73 Å, 2 In at 3.24 and 3.39 Å and 1 Cs at 3.53 Å", "Cl2": "1 Np at 2.81 Å, 2 In at 3.00 and 3.16 Å and 1 Cs at 3.40 Å"}, "lowest_mixture_of_other_formulas": [{"formula": "Cs3In2Cl9", "space_group": "R-3c", "share_of_atoms": 0.467, "formation_energy_eV_per_atom": -1.852, "structure_is_from": "the Materials Project"}, {"formula": "NpCl3", "space_group": "P6_3/m", "share_of_atoms": 0.4, "formation_energy_eV_per_atom": -2.461, "structure_is_from": "the Materials Project"}, {"formula": "In", "share_of_atoms": 0.133}], "energy_above_that_mixture_meV_per_atom": 63}, "structure": {"cell": {"a": 8.08, "c": 19.556}, "sites": [["Cs", "3a", 0, 0, 0], ["In", "3a", 0, 0, 0.2225], ["In", "3a", 0, 0, 0.7352], ["Np", "3a", 0, 0, 0.5259], ["Cl", "9b", 0.0731, 0.3504, 0.1225], ["Cl", "9b", 0.1013, 0.707, 0.2901]], "relaxed_in": "r²SCAN+U (U = 1 eV on Np)", "before_relaxation": {"source": "a calculated one from the Alexandria database", "space_group": "R3", "cell": {"a": 8.002, "c": 20.888}, "sites": [["Cs", "3a", 0, 0, 0], ["In", "3a", 0, 0, 0.2068], ["In", "3a", 0, 0, 0.7153], ["Np", "3a", 0, 0, 0.5158], ["Cl", "9b", 0.0593, 0.3611, 0.1145], ["Cl", "9b", 0.0884, 0.6971, 0.2703]]}}, "notes_on_the_results": {"notes": ["Through its 6 Cl, In1 shares edges with 3 Np, and corners with 6 In (In–Cl–In 114 to 143°). Through its 6 Cl, In2 shares a face with 1 Np, and corners with 6 In (In–Cl–In 114 to 143°) and 3 Np. Through its 6 Cl, Np shares a face with 1 In, edges with 3 In, and corners with 3 In. That count leaves out Cs.", "The magnetic order is undecided, since the lowest states are too close to rank with confidence. The spins lie 8.0 Å or more apart and hardly couple, so they would be paramagnetic at all but the lowest temperatures.", "Occupations of the f shells' natural orbitals, out of 1 for each spin, with U = 1 eV on Np: Np, majority 1.00 × 3, 0.99, 0.04 × 2, 0.01 and minority 0.03 × 3, 0.01 × 3, 0.00. These 5f orbitals are found without spin–orbit coupling, which would mix them, so the real states are combinations of them.", "The electrons with a U may settle in several states, and this is the lowest that a search found in this cell.", "The band gap is indirect, from the zone-boundary point k = (0, 0, 1.5) to the zone-boundary point k = (0, 0.5, 1). Both edges of the gap belong to the majority spin. The least direct gap within one spin lies at the zone-boundary point k = (0, 0, 1.5). Here k is in the reciprocal axes of the conventional cell."]}, "run_times": {"relaxation_and_ground_state": ["The learned potential PET-OMat, first guess at the structure, which DFT may not use (10 atoms): 7 s on 4 vCPUs (AMD EPYC).", "r²SCAN+U single point, 7 runs (spin-polarised): from 24 s (10 atoms, 16 k-points, light settings) to 66 s (10 atoms, 3×3×3 k-mesh) on 4 vCPUs (Intel Xeon), summing to 4.3 min.", "r²SCAN+U single point, 2 runs (20 atoms, 16 k-points, spin-polarised, light settings): 19 s each on 16 vCPUs (Intel Xeon).", "r²SCAN+U search for the lowest filling of the orbitals, 2 runs (10 atoms, 2×2×2 k-mesh, spin-polarised, light settings): 21 to 38 s each on 4 vCPUs (Intel Xeon).", "r²SCAN+U relaxation, 4 runs (spin-polarised): from 89 s (10 atoms, 5×5×5 k-mesh, 2 steps) to 4.1 min (20 atoms, 64 k-points, 2 steps) on 16 vCPUs (Intel Xeon), summing to 9.3 min.", "r²SCAN+U single point with band energies, 2 runs (10 atoms, 128 k-points, spin-polarised): 51 s (bands at 47 k-points) and 94 s (bands at 43 k-points) on 16 vCPUs (Intel Xeon).", "r²SCAN+U single point with band energies (10 atoms, 16 k-points, bands at 15 k-points, spin-polarised): 64 s on 4 vCPUs (Intel Xeon).", "r²SCAN+U+SOC single point with band energies (10 atoms, 16 k-points, bands at 15 k-points): 84 s on 16 vCPUs (Intel Xeon).", "Together these used 4.1 vCPU-hours."]}}